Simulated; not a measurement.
{"formula": "Tl2TiBr6", "space_group": "P2_1/c", "property": "electric field gradients and quadrupole couplings", "method": {"name": "r²SCAN+rVV10", "program": "dft", "known_error": "In our tests on 74 crystals, 83 quadrupole couplings of various elements lay typically 10% from the measured ones, and within 25% four times in five, though small ones can be far off."}, "notes": ["The gradients are for atoms at rest. Vzz is the tensor's principal value of largest size. A coupling is the size of eQVzz/h, for the isotope's tabulated quadrupole moment Q (Stone, IAEA, INDC(NDS)-0833, 2021). A site's number counts its element's sites in the structure's order.", "Spin–orbit coupling is left out, which can move the gradients at and beside Tl. In our tests it moved some heavy elements' by next to nothing, and Bi's in Bi₂Se₃ by over half.", "We haven't compared a gradient at Tl with measurement, so the known error doesn't cover it.", "The remaining notes are on the crystal's structure and ground state.", "The gap of a halide in r²SCAN+rVV10 is typically 25 to 35% too narrow, by our tests."], "structure": {"cell": {"a": 7.183, "b": 7.205, "c": 12.589, "beta": 124.4}, "sites": [["Tl", "4e", 0.2608, 0.0342, 0.7516], ["Ti", "2a", 0, 0, 0], ["Br", "4e", 0.1992, -0.0015, 0.2405], ["Br", "4e", 0.2266, 0.7232, 0.0172], ["Br", "4e", 0.2974, 0.2107, 0.0215]], "relaxed_in": "r²SCAN+rVV10", "starting_structure": "a calculated one from the Alexandria database"}, "values": {"sites": {"Tl": {"Vzz_1e21_V_per_m2": 4.26, "asymmetry": 0.49}, "Ti": {"Vzz_1e21_V_per_m2": 0.29, "asymmetry": 0.39, "isotope": "49Ti", "quadrupole_coupling_size_MHz": 1.71, "highest_NQR_line_MHz": 0.361}, "Br1": {"Vzz_1e21_V_per_m2": 14.4, "asymmetry": 0.1, "Vzz_axis": "towards a neighbouring Ti", "isotope": "79Br", "quadrupole_coupling_size_MHz": 107, "highest_NQR_line_MHz": 53.7}, "Br2": {"Vzz_1e21_V_per_m2": 14.7, "asymmetry": 0.18, "Vzz_axis": "towards a neighbouring Ti", "isotope": "79Br", "quadrupole_coupling_size_MHz": 110, "highest_NQR_line_MHz": 55.1}, "Br3": {"Vzz_1e21_V_per_m2": 14.4, "asymmetry": 0.17, "Vzz_axis": "towards a neighbouring Ti", "isotope": "79Br", "quadrupole_coupling_size_MHz": 107, "highest_NQR_line_MHz": 53.9}}}, "ground_state": {"method": "r²SCAN+rVV10", "program": "dft", "energy_above_hull_meV_per_atom": 0, "magnetic_order": "none"}, "notes_on_the_results": {"notes": ["By Löwdin's projections, Br1's p orbital along the axis of Vzz holds 1.70 electrons, and the two across it 1.81 each on average; Br2's p orbital along the axis of Vzz holds 1.70 electrons, and the two across it 1.81 each on average; Br3's p orbital along the axis of Vzz holds 1.70 electrons, and the two across it 1.81 each on average. These counts move charge from anions to cations, so they compare only between sites with like neighbours, and to about 0.03 electron. In our tests an imbalance of under 0.2 electron followed the gradient poorly."]}, "run_times": {"this_property": ["r²SCAN+rVV10 single point with electric field gradients (18 atoms, 72 k-points): 20 s on 16 vCPUs (Intel Xeon).", "r²SCAN+rVV10 single point (18 atoms, 72 k-points): 29 s on 16 vCPUs (Intel Xeon).", "Together these used 13 vCPU-minutes."]}}